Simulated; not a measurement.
{"material": "amorphous SiO₂/largely crystalline HfO₂ with an oxide layer of Hg", "family": "dipole layers between amorphous silica and largely crystalline hafnia", "design": {"dopant": "Hg", "codopant": null, "share": 50}, "added_cations_1e14_per_cm2": {"Hg": 7.26}, "method": "Learned potentials made this structure. NEP89 quenched the two films, and PET-MAD relaxed them, and then, with every mass set to 25 u, melted the middle of the stack at 5000 K, held it at 3200 K for 4.5 ps, cooled it to 1400 K in 9 ps and then to 100 K, and relaxed it. r²SCAN at 500 eV (PAW, Γ point, dipole correction) then relaxed it for up to 12 steps, towards 0.12 eV/Å. Atoms tagged 0 stayed where the potentials put them, and those tagged 2 moved as one body. The undoped stacks' and crystalline oxides' values were calculated beforehand in the DFT code, with the same PAW files. A threshold shift is the vacuum step of a blank, which is the same stack with a layer of HfO₂, less this stack's.", "check_against_measurements": "This method missed its check: for six elements, differences between mean shifts were 0.32 V off, where 0.25 was allowed and predicting no change gives 0.44. That supports a large change's direction, and not its size. The other quantities are unchecked. No measured shift was compared for Hg.", "limits": "There is no silicon channel, gate metal or fixed charge, and the layer was put at the interface by hand. The potentials have no explicit long-range electrostatics. PET-MAD's energies favour large dipoles more than r²SCAN's do, so it probably exaggerates differences between layers. The slab's free faces can set its gap. The melt's height is fixed by an assumed volume for each oxide, which the added thickness mostly repeats.", "note": "This is one small glass. Its step scatters from glass to glass by 0.6 to 1.2 V, depending on the layer, so only the mean of many is a prediction. A state's shares are as the DFT code divides it among the atoms, and another division would give other shares.", "zero_of_the_shifts": "The blank only adds HfO₂ to HfO₂, which should shift nothing, yet its vacuum step lies 0.26 ± 0.05 V from that of the stack with no layer, for an unknown cause. So the zero of these shifts is unsure by about that much, and those from the blank were mostly more negative than the measured ones.", "r2SCAN": {"vacuum_step_hafnia_less_silica_eV": -0.078, "slab_gap_eV": 0.428, "highest_filled_state_shares": {"Si": 0.0, "O": 0.94, "Hf": 0.04, "Hg": 0.01}, "lowest_empty_state_shares": {"Si": 0.01, "O": 0.53, "Hf": 0.02, "Hg": 0.44}, "threshold_shift_V": -0.543, "largest_force_left_eV_per_angstrom": 0.145, "dopants": {"Hg": {"effective_coordination_number": 2.86, "oxygen_bond_angstrom": 2.134, "share_of_its_oxygens_on_Si": 0.44, "share_of_its_oxygens_on_Hf": 0.56}}, "Si_O_Si_bridges": 41, "oxygens_on_one_Si": 14, "O_O_bonds": 0}, "structure_from_the_learned_potentials": {"cell_angstrom": [10.5, 10.5, 29.0], "elements": "Si O O Si Si O O O O Si O O O Si O Si O Si O O O O Si O Si Si Si Si O O Si O O O Si Si Si Si O O O O Si O O O Si O O O O O O O O Si O O O O O O O O O Si O Si O Si O Si O O O Hf O O Hf O Hf Hf Hf O O Hf Hf O Hf O O O Hf O Hf O O O O O Hf Hf O O Hf O Hf O O O O O O Hf Hf O O Hf O O O O O Hf O Hf O O O Hf O Hf O O O Hf Hf O O Hf O O O O Hg O O Hg Hg O O Hg Hg O O Hg O Hg Hg O", "tags": "0111101011101010110111000111001100110100100001010011111111011110001000012122112121212112222112111121222122111121111221221211222222122112121121211111111111111111", "positions_angstrom": [[6.169, 8.598, 8.411], [8.524, 4.408, 11.241], [8.27, 1.995, 12.197], [8.724, 0.583, 11.524], [0.794, 6.243, 16.57], [3.147, 6.063, 6.652], [0.527, 5.843, 13.464], [7.966, 6.501, 5.908], [5.45, 8.024, 9.75], [0.168, 4.229, 13.561], [9.05, 4.016, 13.785], [3.481, 0.656, 8.071], [4.841, 7.143, 15.957], [1.668, 5.991, 7.342], [5.739, 8.212, 12.336], [1.436, 3.488, 6.042], [1.214, 8.619, 13.736], [1.785, 8.987, 15.255], [7.749, 8.847, 8.602], [10.025, 3.206, 9.499], [5.071, 1.267, 10.082], [1.688, 7.298, 11.489], [9.06, 3.06, 6.388], [9.16, 4.525, 7.033], [2.323, 1.757, 8.259], [8.105, 3.546, 12.548], [5.226, 4.554, 12.344], [0.89, 6.984, 10.115], [2.502, 4.258, 5.029], [5.231, 5.897, 5.252], [8.716, 7.776, 9.398], [10.045, 0.048, 12.287], [0.892, 1.212, 8.781], [1.892, 6.64, 8.821], [6.161, 7.325, 11.047], [10.048, 4.205, 10.739], [6.396, 6.218, 6.395], [1.577, 7.094, 13.127], [6.425, 4.864, 7.333], [9.197, 1.808, 7.422], [3.414, 9.103, 15.174], [5.918, 7.503, 7.251], [6.14, 3.351, 6.756], [2.119, 2.193, 6.707], [5.834, 2.175, 7.825], [2.875, 2.663, 9.514], [3.899, 4.96, 5.679], [1.461, 10.242, 16.204], [10.445, 3.09, 5.448], [4.702, 3.563, 6.007], [2.932, 6.682, 13.831], [3.318, 1.213, 11.901], [10.225, 8.153, 9.956], [0.114, 5.603, 10.286], [5.607, 5.841, 11.431], [3.876, 2.211, 10.732], [6.588, 3.863, 12.896], [9.015, 0.818, 9.913], [7.493, 2.953, 5.873], [4.402, 4.644, 13.699], [7.755, 7.192, 10.597], [8.968, 9.697, 16.471], [1.36, 7.638, 16.037], [9.209, 6.753, 8.239], [0.376, 6.528, 6.421], [5.028, 0.92, 8.49], [7.534, 10.036, 11.681], [9.854, 1.72, 8.904], [5.696, 10.062, 7.99], [9.309, 6.097, 6.791], [1.32, 4.409, 7.402], [4.356, 8.616, 16.405], [7.314, 10.177, 22.153], [5.569, 9.628, 16.63], [2.06, 2.441, 23.918], [5.564, 3.813, 22.443], [2.177, 8.841, 20.174], [9.095, 1.019, 19.991], [3.816, 6.396, 23.546], [0.216, 1.022, 18.024], [2.064, 3.811, 22.445], [5.665, 10.136, 18.643], [9.063, 9.063, 22.446], [2.034, 5.162, 16.353], [5.566, 5.251, 23.969], [7.338, 2.232, 19.8], [3.76, 5.619, 15.334], [7.312, 7.651, 21.962], [0.316, 6.398, 23.546], [0.311, 7.65, 21.961], [9.064, 7.692, 23.919], [5.379, 8.841, 20.227], [1.946, 10.144, 18.411], [5.566, 0.001, 23.969], [2.186, 4.794, 18.754], [2.048, 3.522, 20.368], [7.357, 8.762, 18.506], [9.046, 3.49, 20.348], [2.061, 7.691, 23.921], [1.923, 1.037, 19.923], [2.063, 9.062, 22.447], [7.316, 6.398, 23.545], [3.808, 7.65, 21.962], [5.574, 3.596, 20.299], [0.314, 1.148, 23.543], [0.314, 10.176, 22.155], [0.228, 2.284, 19.808], [7.13, 6.12, 18.052], [3.822, 0.61, 18.346], [5.591, 6.281, 20.055], [0.31, 2.4, 21.959], [9.802, 5.823, 16.161], [0.501, 3.634, 18.286], [0.336, 7.463, 19.864], [7.4, 7.279, 19.834], [9.064, 0.001, 23.969], [3.807, 2.4, 21.96], [5.549, 4.778, 18.54], [0.316, 4.927, 22.156], [2.064, 0.0, 23.97], [2.119, 6.246, 20.244], [5.561, 2.443, 23.914], [5.138, 4.446, 16.37], [3.805, 7.402, 19.794], [2.067, 5.25, 23.971], [3.814, 1.149, 23.544], [9.061, 2.443, 23.915], [3.814, 4.926, 22.156], [5.562, 7.692, 23.917], [9.064, 3.814, 22.443], [9.168, 6.327, 19.845], [7.315, 1.149, 23.542], [3.813, 10.176, 22.156], [7.291, 0.782, 18.253], [3.76, 3.447, 18.425], [5.563, 9.064, 22.445], [3.782, 2.066, 19.848], [7.309, 2.402, 21.959], [7.122, 3.442, 18.219], [9.021, 10.051, 18.561], [9.065, 5.251, 23.969], [9.09, 8.808, 20.355], [7.315, 4.928, 22.153], [5.593, 1.09, 20.113], [1.394, 0.645, 12.098], [0.832, 6.329, 18.19], [0.425, 3.654, 12.008], [7.591, 0.15, 15.416], [5.623, 2.749, 15.438], [6.135, 1.113, 14.372], [0.98, 3.262, 14.552], [5.592, 0.071, 12.429], [6.955, 7.809, 14.062], [0.263, 8.92, 18.449], [4.482, 3.549, 11.324], [0.558, 2.095, 16.205], [3.826, 5.979, 18.307], [8.998, 4.706, 18.072], [8.044, 7.427, 16.373], [3.588, 8.598, 17.905]]}, "structure_after_r2SCAN": {"cell_angstrom": [10.5, 10.5, 29.0], "elements": "Si O O Si Si O O O O Si O O O Si O Si O Si O O O O Si O Si Si Si Si O O Si O O O Si Si Si Si O O O O Si O O O Si O O O O O O O O Si O O O O O O O O O Si O Si O Si O Si O O O Hf O O Hf O Hf Hf Hf O O Hf Hf O Hf O O O Hf O Hf O O O O O Hf Hf O O Hf O Hf O O O O O O Hf Hf O O Hf O O O O O Hf O Hf O O O Hf O Hf O O O Hf Hf O O Hf O O O O Hg O O Hg Hg O O Hg Hg O O Hg O Hg Hg O", "tags": "0111101011101010110111000111001100110100100001010011111111011110001000012122112121212112222112111121222122111121111221221211222222122112121121211111111111111111", "positions_angstrom": [[6.169, 8.598, 8.411], [8.513, 4.452, 11.171], [8.242, 2.094, 12.192], [8.721, 0.672, 11.562], [0.865, 6.346, 16.367], [3.147, 6.063, 6.652], [0.661, 5.902, 13.345], [7.966, 6.501, 5.908], [5.484, 8.058, 9.784], [0.251, 4.306, 13.44], [9.134, 4.134, 13.706], [3.481, 0.656, 8.071], [4.96, 7.281, 15.713], [1.668, 5.991, 7.342], [5.866, 8.214, 12.365], [1.436, 3.488, 6.042], [1.274, 8.682, 13.603], [1.892, 9.07, 15.085], [7.749, 8.847, 8.602], [10.023, 3.234, 9.438], [5.051, 1.229, 10.085], [1.754, 7.375, 11.385], [9.06, 3.06, 6.388], [9.16, 4.525, 7.033], [2.323, 1.757, 8.259], [8.131, 3.653, 12.522], [5.249, 4.585, 12.302], [0.89, 7.037, 10.072], [2.502, 4.258, 5.029], [5.231, 5.897, 5.252], [8.74, 7.798, 9.379], [10.036, 0.194, 12.377], [0.892, 1.212, 8.781], [1.892, 6.64, 8.821], [6.23, 7.331, 11.042], [10.035, 4.256, 10.656], [6.396, 6.218, 6.395], [1.681, 7.169, 13.006], [6.425, 4.864, 7.333], [9.197, 1.808, 7.422], [3.52, 9.262, 14.947], [5.918, 7.503, 7.251], [6.14, 3.351, 6.756], [2.119, 2.193, 6.707], [5.834, 2.175, 7.825], [2.899, 2.686, 9.492], [3.899, 4.96, 5.679], [1.531, 10.31, 16.027], [10.445, 3.09, 5.448], [4.702, 3.563, 6.007], [3.071, 6.811, 13.674], [3.315, 1.334, 11.921], [10.243, 8.22, 9.902], [0.073, 5.683, 10.266], [5.615, 5.879, 11.398], [3.902, 2.248, 10.71], [6.641, 4.042, 12.947], [9.028, 0.847, 9.95], [7.493, 2.953, 5.873], [4.309, 4.628, 13.585], [7.81, 7.209, 10.597], [9.014, 9.524, 16.101], [1.603, 7.691, 15.882], [9.209, 6.753, 8.239], [0.376, 6.528, 6.421], [5.028, 0.92, 8.49], [7.544, 10.112, 11.729], [9.854, 1.72, 8.904], [5.696, 10.062, 7.99], [9.309, 6.097, 6.791], [1.32, 4.409, 7.402], [4.456, 8.767, 16.179], [7.398, 10.292, 21.919], [5.715, 9.724, 16.387], [2.144, 2.557, 23.684], [5.648, 3.928, 22.209], [2.272, 8.94, 19.896], [9.179, 1.114, 19.843], [3.9, 6.512, 23.312], [0.187, 1.126, 17.778], [2.148, 3.927, 22.211], [5.74, 10.274, 18.435], [9.147, 9.179, 22.212], [2.056, 5.207, 16.145], [5.65, 5.367, 23.735], [7.424, 2.364, 19.587], [3.779, 5.71, 15.206], [7.396, 7.767, 21.727], [0.4, 6.514, 23.312], [0.395, 7.766, 21.727], [9.148, 7.808, 23.685], [5.47, 8.938, 19.972], [2.037, 10.234, 18.188], [5.65, 0.117, 23.734], [2.253, 4.899, 18.534], [2.137, 3.617, 20.124], [7.466, 8.892, 18.325], [9.115, 3.611, 20.077], [2.145, 7.807, 23.687], [1.978, 1.145, 19.64], [2.147, 9.178, 22.213], [7.4, 6.513, 23.311], [3.892, 7.766, 21.728], [5.643, 3.688, 20.045], [0.398, 1.264, 23.309], [0.398, 10.291, 21.921], [0.3, 2.417, 19.601], [7.156, 6.284, 17.656], [3.919, 0.73, 18.116], [5.698, 6.365, 19.762], [0.394, 2.515, 21.725], [9.874, 6.022, 15.913], [0.598, 3.734, 18.061], [0.407, 7.562, 19.639], [7.476, 7.393, 19.666], [9.148, 0.117, 23.735], [3.891, 2.515, 21.726], [5.57, 4.854, 18.302], [0.4, 5.043, 21.922], [2.148, 0.116, 23.736], [2.211, 6.351, 20.008], [5.645, 2.558, 23.68], [5.22, 4.579, 16.151], [3.88, 7.507, 19.566], [2.151, 5.365, 23.736], [3.898, 1.264, 23.31], [9.145, 2.558, 23.681], [3.898, 5.042, 21.922], [5.646, 7.808, 23.683], [9.148, 3.929, 22.209], [9.201, 6.444, 19.517], [7.399, 1.265, 23.308], [3.897, 10.291, 21.922], [7.418, 0.896, 18.014], [3.846, 3.567, 18.19], [5.647, 9.179, 22.211], [3.858, 2.179, 19.63], [7.393, 2.518, 21.724], [7.188, 3.592, 17.98], [9.127, 10.196, 18.438], [9.149, 5.367, 23.735], [9.178, 8.917, 20.124], [7.399, 5.044, 21.919], [5.688, 1.196, 19.878], [1.382, 0.803, 12.143], [0.887, 6.426, 17.979], [0.446, 3.704, 11.897], [7.694, 0.2, 15.141], [5.714, 2.847, 15.312], [6.26, 1.265, 14.215], [1.067, 3.294, 14.378], [5.575, 0.144, 12.359], [6.754, 7.682, 14.146], [0.329, 9.032, 18.225], [4.651, 3.542, 11.226], [0.575, 2.196, 16.021], [3.879, 6.117, 18.008], [9.067, 4.738, 17.692], [8.055, 7.698, 16.452], [3.704, 8.733, 17.66]]}, "run_times": ["melt and quench of 2 cells with the learned potential PET-MAD, 64 runs (160 atoms): 2,447 to 7,797 s each on 4 vCPUs (AMD EPYC, Intel Xeon).", "r²SCAN relaxation, 121 runs (160 atoms): 114 to 1,939 s each on 16 vCPUs (AMD EPYC, Intel Xeon).", "HSE06 single point, 3 runs (160 atoms): 553 to 1,151 s each on 16 vCPUs (AMD EPYC, Intel Xeon)."]}